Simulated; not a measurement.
{"formula": "LaCo2Ge2", "space_group": "P4/nmm", "property": "Bader charges", "method": {"name": "r²SCAN, with Bader's analysis of the density", "program": "our DFT code", "known_error": "In our tests on over 100 crystals, our DFT code's and VASP's mean charges of an element differed by 0.01 e in the median, and by about 0.3 e at most, in perchlorates, where our DFT code's match a calculation with all the electrons."}, "notes": ["Sites are numbered by element in the order of the structure's list, and are given only where an element's atoms differ by 0.05 e or more.", "A Bader charge is not an oxidation state: in a salt it's usually smaller, and in an alloy it also counts how the atoms share the space.", "Our own script averages the atoms' charges, and gives any maximum of the density on a bond between two like atoms of a non-metal or metalloid to those atoms.", "Electrons between the atoms, as in an electride, count as an atom's unless the density has a maximum there.", "The remaining notes are on the crystal's structure and ground state.", "r²SCAN puts the magnetic metals Cr, Fe and Co too low in energy beside many of their compounds, so one that has been made can seem unstable, most of all where that element is among its competing phases.", "r²SCAN can give a metal moments that are too large, or that the real one lacks, and can choose the wrong order."], "caution": "The crystal's structure or ground state is in some doubt; see the notes after the results.", "structure": {"origin_choice": 2, "cell": {"a": 4.181, "c": 9.794}, "sites": [["La", "2c", 0.25, 0.25, 0.2535], ["Co", "2a", 0.75, 0.25, 0], ["Co", "2c", 0.25, 0.25, 0.6211], ["Ge", "2b", 0.75, 0.25, 0.5], ["Ge", "2c", 0.25, 0.25, 0.8694]], "relaxed_in": "r²SCAN", "starting_structure": "a calculated one from the Alexandria database"}, "values": {"mean_charges_e": {"La": 1.53, "Co": -0.3, "Ge": -0.47}, "charges_of_unlike_sites_e": {"Co1": -0.12, "Co2": -0.47, "Ge1": -0.28, "Ge2": -0.65}, "mean_basin_volumes_Å3": {"La": 20.3, "Co": 14.5, "Ge": 18.1}}, "ground_state": {"method": "r²SCAN", "program": "our DFT code", "energy_above_hull_meV_per_atom": 78, "magnetic_order": "antiferromagnetic"}, "notes_on_the_results": {"notes": ["The remaining notes are on the crystal's structure and ground state.", "The crystal lies 78 meV per atom above another structure of this formula, one from the Materials Project in space group I4/mmm.", "In its magnetic order, a distortion strains the crystal by up to 0.5%, which is averaged out in the structure that is given."]}, "run_times": {"this_property": ["Our DFT code, r²SCAN single point with Bader charges (20 atoms, 280 k-points, spin-polarised): 73 s on 16 vCPUs (AMD EPYC)."]}}